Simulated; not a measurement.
{"material": "amorphous Ti₉₁Ge₉ oxide", "family": "optical oxide films and glasses", "design": {"base": "Ti", "second": "Ge", "second_percent": 9, "third": null, "third_percent": 0, "fourth": null, "fourth_percent": 0}, "nominal_atomic_percent": {"Ge": 3.0, "O": 66.67, "Ti": 30.33}, "method": "One cell of this glass, which learned potentials quenched from the melt and DFT then relaxed. One cell's values scatter about the glass's. Springs kept the hot anions from pairing. So fast a quench leaves more disorder than a real glass has, and the composition may really crystallise or unmix. VASP then calculated the cells in r²SCAN+rVV10 at one k-point, without spin. A cell counts as relaxed if no force is over 0.15 eV/Å. A learned potential proposes how the ions follow a strain or a field, and directions in which it slides are pinned. That can leave one cell's modulus a fifth too high. The moduli are Voigt's averages, an upper bound. Neighbours are counted within 1.32 times the cation's usual distance to its three nearest anions, and their means are over the cations. The mean bond length averages each kind of bond's median. The formation energy is from the elements' crystals and molecules, whose runs had their own cutoff and k-meshes, with no correction. The electrons' responses are plain r²SCAN's. The spectrum is of independent electrons on a finer mesh, with the empty bands raised by HSE06's shift. Tauc's line is fitted where α is 30,000 to 200,000 per cm, and no gap is given where it ends well below the cells' lowest transitions. The index is at 633 nm, from ε∞ in a finite field, with that spectrum's dispersion.", "check_against_measurements": {"summary": "Against measurements on dense films and bulk glasses of oxides and oxynitrides, this method's mean error, and its root-mean-square error in a change, were: density 1% low and 5% (45 cases); Young's modulus 18% low and 21% (29 cases); index 1% high and 3% (34 cases); dielectric constant κ 3% low and 37% (76 cases); Tauc gap 13% low and 23% (31 cases, and 1 with no value). Over amorphous materials of all sorts, they were 1% high and 2% for 50 bond lengths, and 1% high and 13% for 53 coordination numbers. No formation energy or thermal conductivity was compared.", "properties": {"density": {"bar": "met", "least_change_taken_as_resolved": "12%"}, "Young's modulus": {"bar": "missed, with an error in a change of 21% (23% among films), against a bar of 11% and 64% for predicting no change", "least_change_taken_as_resolved": "26%"}, "refractive index": {"bar": "missed, with an error in a change of 4.1% among films, against a bar of 3.5% and 19% for predicting no change", "least_change_taken_as_resolved": "7%"}, "dielectric constant κ": {"bar": "missed, with an error in a change of 37% (45% among films), against a bar of 15% and 90% for predicting no change", "least_change_taken_as_resolved": "57%"}, "Tauc gap": {"bar": "missed, with an error in a change of 23%, against a bar of 9% and 39% for predicting no change", "least_change_taken_as_resolved": "26%"}, "mean bond length": {"bar": "missed, with an error in a change of 2.7% among films, against a bar of 2% and 22% for predicting no change", "least_change_taken_as_resolved": "4%"}, "mean coordination number": {"bar": "missed, with an error in a change of 13% (15% among films), against a bar of 10% and 69% for predicting no change", "least_change_taken_as_resolved": "17%"}}}, "atoms_in_the_cell": {"Ge": 3, "O": 66, "Ti": 30}, "density_g_per_cm3": 3.983, "youngs_modulus_gpa": 119.971, "mean_coordination": 5.667, "mean_bond_length_angstrom": 1.935, "formation_energy_ev_per_atom": -3.147, "static_dielectric_constant": 24.971, "refractive_index": 2.369, "tauc_gap_ev": 4.069, "bulk_modulus_gpa": 102.51, "shear_modulus_gpa": 45.968, "electronic_dielectric_constant": 5.285, "hse06_gap_between_levels_at_gamma_ev": 4.271, "failures": [], "structure_from_the_learned_potential": {"cubic_cell_side_angstrom": 10.407, "positions_angstrom": {"Ge": [[8.331, 0.114, 6.886], [0.422, 6.0, 5.43], [2.356, 8.305, 2.05]], "O": [[2.254, 6.31, 8.94], [7.119, 8.284, 4.351], [6.692, 5.588, 3.623], [3.117, 9.563, 8.308], [9.682, 5.666, 8.663], [2.726, 6.645, 1.59], [6.865, 6.149, 0.933], [8.451, 7.777, 2.298], [9.532, 10.348, 3.358], [0.876, 5.143, 2.594], [0.28, 2.257, 1.589], [1.778, 3.264, 3.623], [3.029, 7.348, 6.724], [4.312, 6.103, 3.716], [3.863, 3.844, 4.614], [1.783, 0.558, 3.907], [3.735, 4.616, 7.671], [4.684, 0.663, 0.594], [5.618, 8.224, 1.672], [8.179, 3.845, 9.941], [1.989, 6.288, 4.616], [5.841, 2.431, 9.718], [0.604, 3.089, 8.363], [0.492, 8.447, 8.913], [1.063, 4.734, 6.652], [0.696, 8.146, 2.505], [8.852, 4.908, 2.105], [5.202, 6.18, 6.093], [6.048, 0.016, 3.162], [7.877, 7.066, 9.398], [7.503, 0.958, 0.95], [2.64, 9.362, 0.707], [3.207, 8.611, 3.531], [9.744, 6.98, 4.329], [1.98, 1.922, 6.15], [9.493, 1.499, 9.976], [9.92, 1.096, 6.782], [10.045, 6.5, 0.513], [3.479, 4.286, 1.778], [3.758, 1.565, 8.242], [6.412, 9.274, 10.034], [1.285, 0.637, 9.318], [4.127, 3.976, 10.01], [5.87, 3.528, 7.023], [4.479, 6.489, 9.894], [4.3, 0.854, 5.424], [1.442, 4.313, 10.285], [5.638, 7.499, 8.126], [6.751, 9.572, 6.689], [9.336, 9.437, 5.654], [9.799, 9.778, 0.847], [10.023, 4.51, 4.785], [8.6, 2.516, 2.848], [2.671, 1.972, 0.282], [7.563, 1.504, 7.926], [7.409, 1.026, 5.43], [1.6, 9.732, 6.279], [6.07, 3.376, 1.772], [8.772, 3.589, 6.756], [8.765, 9.464, 8.322], [8.063, 7.117, 6.73], [0.333, 7.196, 6.785], [10.216, 2.173, 4.655], [6.694, 3.434, 4.603], [3.981, 1.904, 2.682], [4.912, 8.66, 5.404]], "Ti": [[10.102, 10.076, 9.558], [2.703, 4.915, 3.306], [7.655, 2.138, 9.693], [3.629, 7.409, 4.827], [6.377, 7.771, 6.465], [6.135, 7.511, 10.066], [0.939, 2.433, 10.149], [6.771, 7.143, 2.597], [5.886, 10.249, 4.906], [7.368, 3.89, 2.836], [3.078, 0.246, 9.928], [6.06, 10.137, 1.244], [9.286, 0.964, 1.735], [0.29, 0.435, 4.985], [7.298, 2.724, 6.277], [0.054, 3.028, 6.382], [3.008, 1.903, 4.13], [3.05, 5.445, 0.227], [10.129, 6.6, 2.271], [1.751, 8.43, 7.549], [5.357, 4.812, 4.865], [10.322, 3.533, 3.151], [4.662, 3.149, 8.403], [4.493, 2.697, 1.043], [8.523, 5.574, 0.053], [9.222, 7.467, 8.058], [4.034, 6.338, 7.962], [0.935, 4.974, 8.529], [3.007, 0.627, 6.792], [8.899, 8.612, 4.048]]}}, "structure_relaxed_by_dft": {"cubic_cell_side_angstrom": 10.415, "positions_angstrom": {"Ge": [[8.334, 0.106, 6.888], [0.426, 6.012, 5.433], [2.335, 8.315, 2.053]], "O": [[2.264, 6.347, 8.917], [7.126, 8.275, 4.349], [6.696, 5.587, 3.609], [3.114, 9.564, 8.335], [9.704, 5.664, 8.679], [2.728, 6.649, 1.605], [6.868, 6.163, 0.94], [8.438, 7.792, 2.298], [9.531, 10.363, 3.356], [0.88, 5.134, 2.578], [0.285, 2.26, 1.585], [1.794, 3.277, 3.637], [3.05, 7.364, 6.722], [4.33, 6.131, 3.728], [3.891, 3.842, 4.594], [1.774, 0.562, 3.934], [3.748, 4.619, 7.689], [4.69, 0.646, 0.58], [5.605, 8.239, 1.672], [8.178, 3.835, 9.977], [1.998, 6.291, 4.61], [5.841, 2.419, 9.729], [0.612, 3.097, 8.367], [0.484, 8.445, 8.939], [1.079, 4.732, 6.648], [0.674, 8.144, 2.52], [8.851, 4.929, 2.1], [5.23, 6.17, 6.12], [6.039, 0.002, 3.161], [7.877, 7.05, 9.39], [7.511, 0.955, 0.958], [2.613, 9.379, 0.712], [3.184, 8.639, 3.539], [9.747, 6.98, 4.331], [1.958, 1.925, 6.172], [9.498, 1.512, 9.971], [9.927, 1.092, 6.779], [10.028, 6.525, 0.519], [3.495, 4.302, 1.773], [3.746, 1.56, 8.253], [6.438, 9.273, 10.044], [1.279, 0.648, 9.32], [4.155, 3.989, 10.024], [5.868, 3.489, 7.028], [4.472, 6.519, 9.902], [4.278, 0.85, 5.426], [1.465, 4.341, 10.28], [5.656, 7.507, 8.129], [6.747, 9.575, 6.681], [9.327, 9.444, 5.644], [9.799, 9.796, 0.842], [10.034, 4.508, 4.785], [8.616, 2.533, 2.843], [2.678, 1.989, 0.262], [7.57, 1.489, 7.934], [7.398, 1.029, 5.425], [1.596, 9.729, 6.315], [6.071, 3.355, 1.794], [8.789, 3.577, 6.77], [8.775, 9.456, 8.322], [8.077, 7.133, 6.741], [0.338, 7.199, 6.803], [10.231, 2.173, 4.653], [6.727, 3.464, 4.621], [3.958, 1.899, 2.666], [4.923, 8.659, 5.401]], "Ti": [[10.106, 10.087, 9.563], [2.713, 4.932, 3.292], [7.661, 2.121, 9.707], [3.62, 7.435, 4.818], [6.397, 7.766, 6.459], [6.143, 7.506, 10.076], [0.94, 2.439, 10.13], [6.749, 7.174, 2.623], [5.872, 10.264, 4.911], [7.378, 3.897, 2.84], [3.078, 0.255, 9.946], [6.068, 10.131, 1.241], [9.295, 0.976, 1.754], [0.285, 0.425, 5.012], [7.313, 2.717, 6.285], [0.071, 3.044, 6.363], [3.02, 1.905, 4.126], [3.064, 5.452, 0.228], [10.13, 6.584, 2.278], [1.768, 8.418, 7.597], [5.371, 4.821, 4.865], [10.356, 3.531, 3.157], [4.666, 3.143, 8.411], [4.509, 2.697, 1.026], [8.515, 5.574, 0.065], [9.236, 7.473, 8.079], [4.059, 6.35, 7.953], [0.949, 4.993, 8.529], [2.984, 0.627, 6.808], [8.909, 8.612, 4.032]]}}, "run_times": ["melt and quench on the learned potential PET-MAD-S 1.6 (with VASP's single points, to correct its pressure), 6 runs (99 atoms): 4,262 to 7,811 s each on 4 vCPUs (AMD EPYC, Intel Xeon).", "r²SCAN+rVV10 relaxation in VASP, 6 runs (99 atoms): 812 to 11,226 s each on 16 vCPUs (AMD EPYC, Intel Xeon).", "r²SCAN response to a field in VASP, 4 runs (99 atoms): 1,105 to 2,639 s each on 16 vCPUs (AMD EPYC, Intel Xeon).", "r²SCAN+rVV10 force constants in VASP, 4 runs (99 atoms): 1,087 to 4,102 s each on 16 vCPUs (AMD EPYC, Intel Xeon).", "r²SCAN+rVV10 elastic constants in VASP, 6 runs (99 atoms): 2,260 to 7,213 s each on 16 vCPUs (AMD EPYC).", "HSE06 levels in VASP, 4 runs (99 atoms): 214 to 379 s each on 16 vCPUs (AMD EPYC).", "r²SCAN optical spectrum in VASP, 4 runs (99 atoms): 500 to 1,269 s each on 16 vCPUs (AMD EPYC)."]}